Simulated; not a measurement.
{"material": "amorphous Hf₈₁Si₁₀Zr₉ oxide", "nominal_atomic_percent": {"Hf": 27.0, "O": 66.67, "Si": 3.33, "Zr": 3.0}, "how_its_cells_were_made": "The learned potential PET-MAD-S 1.6 cooled 6 melts of about 100 atoms (starting temperature 4200 to 4500 K) at 92 to 98 K/ps, with its pressure corrected to DFT's, to 45% of their starting temperature, and then to 300 K in a few ps. VASP, in r²SCAN+rVV10 without spin, then relaxed each glass's atoms and volume at 0 K. Springs kept the hot anions from pairing. So fast a quench leaves more disorder than a real glass has, and the composition may really crystallise or unmix.", "cell": "Number 6 of 6. One cell's values scatter about the glass's.", "atoms_in_the_cell": {"Hf": 27, "O": 66, "Si": 3, "Zr": 3}, "structure": {"method": "A learned potential's quench, last relaxed in r²SCAN+rVV10 by our DFT code.", "cubic_cell_side_angstrom": 10.689, "positions_angstrom": {"Hf": [[5.75, 6.66, 9.72], [10.06, 0.52, 10.3], [9.73, 6.93, 9.3], [8.83, 2.95, 2.05], [7.79, 1.55, 7.33], [6.67, 2.37, 4.32], [0.71, 1.72, 7.14], [3.84, 1.0, 2.78], [7.16, 5.62, 2.0], [2.62, 0.47, 10.44], [6.12, 9.94, 5.54], [6.29, 1.02, 0.14], [7.6, 3.97, 9.83], [4.99, 8.64, 1.66], [2.7, 7.4, 9.54], [7.86, 8.82, 0.13], [3.52, 7.05, 6.46], [9.7, 4.32, 5.55], [2.87, 3.57, 5.27], [8.3, 7.37, 5.16], [9.52, 9.34, 7.22], [6.06, 4.76, 6.41], [4.83, 9.66, 8.38], [0.17, 8.29, 1.33], [0.96, 1.79, 3.07], [1.15, 6.52, 4.16], [1.05, 9.69, 4.79]], "O": [[9.67, 9.0, 5.11], [2.93, 2.68, 3.49], [10.01, 6.3, 4.78], [9.97, 7.43, 7.4], [6.07, 4.89, 0.22], [6.87, 2.32, 8.93], [4.41, 7.94, 3.43], [2.91, 9.38, 9.14], [3.72, 10.16, 1.4], [10.1, 1.42, 1.48], [6.53, 7.38, 1.01], [4.61, 0.55, 9.7], [5.3, 0.73, 4.22], [7.72, 0.7, 5.37], [1.11, 4.74, 5.32], [2.18, 6.37, 7.88], [7.15, 3.08, 6.18], [0.87, 3.67, 8.27], [1.11, 2.21, 5.2], [7.38, 2.6, 0.62], [6.11, 0.24, 7.36], [3.18, 5.82, 4.43], [9.26, 7.3, 0.64], [9.63, 2.76, 6.88], [7.16, 9.02, 4.09], [7.71, 1.32, 2.84], [9.5, 9.07, 9.39], [8.64, 4.68, 0.95], [4.53, 7.46, 8.24], [7.97, 5.5, 6.02], [0.86, 8.39, 3.22], [0.89, 7.34, 10.27], [9.39, 0.56, 8.04], [4.46, 9.04, 6.34], [4.95, 2.13, 1.44], [0.68, 10.38, 6.67], [8.04, 0.17, 10.31], [2.63, 4.68, 1.63], [9.19, 9.48, 1.71], [7.07, 3.84, 3.01], [9.59, 2.63, 9.88], [7.6, 8.78, 6.65], [5.12, 5.53, 2.59], [2.18, 1.49, 1.44], [3.33, 2.91, 9.96], [2.76, 2.58, 7.07], [9.21, 3.18, 4.1], [0.68, 4.62, 10.58], [7.83, 6.69, 3.41], [0.29, 3.66, 2.36], [0.7, 6.23, 2.12], [5.02, 3.52, 4.99], [6.31, 5.01, 8.39], [2.34, 0.14, 3.84], [1.92, 7.89, 5.52], [10.46, 0.34, 3.86], [4.08, 7.55, 0.3], [3.95, 4.94, 6.82], [6.09, 8.89, 9.65], [7.72, 7.0, 9.41], [6.43, 10.04, 1.37], [5.45, 6.47, 5.28], [3.78, 5.44, 9.81], [9.34, 4.91, 8.93], [1.11, 1.1, 9.21], [0.9, 9.98, 0.41]], "Si": [[10.49, 3.87, 9.45], [1.04, 4.78, 1.48], [4.61, 6.38, 3.83]], "Zr": [[8.6, 10.35, 3.45], [4.2, 3.98, 0.74], [2.86, 4.19, 8.44]]}}, "density": {"method": "The volume that VASP's r²SCAN+rVV10 gave after the learned potential's quench.", "known_error": "It was 4% from the measured density (root mean square) in 45 oxide glasses and dense films.", "g_per_cm3": 8.48}, "thermal_conductivity": {"method": "Calculated by the harmonic theory of Allen and Feldman, in r²SCAN+rVV10 without spin, by our plane-wave PAW DFT code. That relaxed the cell's atoms again at its volume, to 0.003 eV/Å, and found its force constants by perturbation theory, at 500 eV and Γ. They were interpolated to 4×4×4 wavevectors, with the long-ranged forces of the Born charges. A mode's diffusivity sums its couplings to the others by the heat flux, and we gave that sum's delta function a Gaussian's standard deviation of 1.2 meV, which is four spacings of the lower half of the modes. The modes have Bose–Einstein statistics, and the structure is frozen at every temperature. Anharmonicity, the long free paths of sound waves, any electrons' heat and a film's interfaces are left out.", "known_error": "It usually reads low, and it failed its check on films. For about 55 bulk oxide glasses at room temperature, it gave a median 0.8 of the measured value, and 0.65 to 1.1 for eight in ten. About a quarter of those were measured as diffusivities, which we multiplied by our own heat capacities. For 19 oxide and nitride films the median was 0.8 too, but that range was 0.5 to 1.6, and it predicted the changes between one laboratory's films no better than assuming none. In–Zn and In–Ga–Zn oxides read 0.45 to 0.75, and no oxide of Hf or Zr could be checked. Other temperatures are nearly unchecked, and the cold values can be much lower still, as Si₃N₄'s was at 100 K.", "at_300_k_w_per_m_k": 0.83, "along_x_y_and_z_at_300_k_w_per_m_k": [0.851, 0.839, 0.8], "by_temperature_w_per_m_k": {"100 K": 0.403, "150 K": 0.561, "200 K": 0.68, "250 K": 0.767, "300 K": 0.83, "400 K": 0.908, "500 K": 0.952, "600 K": 0.978}}, "dielectric_response": {"method": "Perturbation theory in r²SCAN+rVV10 by our DFT code, on a shifted 2×2×2 mesh, with the ions' part from the harmonic modes at Γ. One soft mode can dominate that part in a cell.", "known_error": "These weren't themselves checked against measurements. In 356 oxide cells both constants were a median 2% above those of a method in VASP, whose static constant erred by about 25% against measured oxides. That one was 1.6 to 1.8 times too high for five of nine films with much La or Zr, and only 0.4 to 0.6 of the four highest measured constants, those of Nb₂O₅, SrTa₂O₆, LaLuO₃ and a bismuth borate.", "electronic_dielectric_constant": 4.2, "static_dielectric_constant": 17.7, "mean_born_charges_e": {"Hf": 4.95, "O": -2.41, "Si": 3.58, "Zr": 5.0}}, "run_times": ["r²SCAN+rVV10 relaxation, perturbation theory with a field and Allen–Feldman sums in our DFT code (99 atoms): 779 s on 16 vCPUs (AMD EPYC)."]}